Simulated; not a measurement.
{"formula": "InGaAlSb3", "space_group": "Imm2", "property": "point defect", "of": {"defect": "Si on Al's site"}, "method": {"name": "HSE06 supercell at one k-point, with the atoms held where r²SCAN+rVV10 left them after a search in PBEsol, and corrected for its size", "program": "VASP 6.6.1, with our DFT code for the band gap and the permittivities, and pydefect 0.10.1 for the correction"}, "notes": ["Charges from +1 to −3 were calculated, in a supercell of 54 atoms whose images lie 13.3 Å apart. There, at one mean-value k-point, away from Γ, VASP relaxed 21 defect structures with PBEsol, and then, with r²SCAN+rVV10, the best at each charge that the defect held. A relaxation stops, often at its first step in the second functional, once it is predicted to gain under 4 meV more in the first or 8 meV in the second, and that gain is counted. One that runs out of steps may have up to 50 meV left. The size correction (after Kumagai and Oba) uses a static permittivity of 14.6 to 14.9 by axis.", "Only the nearest neighbours are listed, so longer bonds may be left out.", "A shallow level's depth isn't the hybrid's own, since the model takes its mass and permittivity from the study in r²SCAN.", "The remaining notes are on the crystal's structure and ground state.", "Without spin–orbit coupling, a narrow gap in r²SCAN+rVV10 of a compound of Sb, Te, Hg or Tl can be too wide as well as too narrow.", "With spin–orbit coupling a gap in r²SCAN+rVV10 is usually too narrow, so it needn't be nearer the real one than the gap without."], "structure": {"cell": {"a": 4.417, "b": 4.424, "c": 18.834}, "sites": [["In", "2a", 0, 0, 0], ["Ga", "2a", 0, 0, 0.3305], ["Al", "2a", 0, 0, 0.6705], ["Sb", "2b", 0, 0.5, 0.2509], ["Sb", "2b", 0, 0.5, 0.5911], ["Sb", "2b", 0, 0.5, 0.9095]], "relaxed_in": "r²SCAN+rVV10", "starting_structure": "a calculated one from the Materials Project"}, "values": {"host_band_gap_eV": 0.95, "stable_charges": [1, 0], "transition_levels": [{"charges": "+1/0", "above_valence_band_eV": 0.95, "below_conduction_band_eV": 0.0, "kind": "shallow donor"}]}, "ground_state": {"method": "r²SCAN+rVV10", "program": "our DFT code", "energy_above_hull_meV_per_atom": 13, "magnetic_order": "none"}, "notes_on_the_results": {"notes": ["VASP then ran HSE06 on three of the defect's structures and on the perfect cell, with the atoms held. Those are the states that were stable in r²SCAN or might become so, and the hybrid hasn't tested any other charge. The valence-band top is the perfect cell's highest level, moved by r²SCAN's step from its k-point to the true top, and the gap of 0.9 eV is HSE06's by our DFT code. These values leave out spin–orbit coupling, which narrows the ground state's gap by 0.20 eV.", "As the Fermi level rises through the gap, the defect's charge goes from +1 to 0. (+1/0) is shallow: no deeper state of its electron was found, and a hydrogen-like model with a calculated band mass of 0.088 free-electron masses binds it by under 0.01 eV. No negative state was found to be stable in the gap (though the crossing (+1/−1) lies only 0.29 eV inside the conduction band).", "Counting from the valence-band top, the study from r²SCAN+rVV10's energies, in the same gap, has (+1/0) shallow, under 0.01 eV from the conduction-band bottom by a hydrogen-like model.", "At a charge of +1, it has 4 Sb at 2.63 Å, where Al had 4 Sb at 2.67 Å."], "on_the_method": {"known_error": "Twenty donors' levels were 0.13 eV from measured ones on average, but the eight deeper than 0.1 eV were 0.3 off and the worst 1.2."}}, "run_times": {"this_property": ["Our DFT code, r²SCAN single point, 2 runs (6 atoms): 11 s (48 k-points) and 31 s (200 k-points) on 4 vCPUs (AMD EPYC).", "Our DFT code, r²SCAN single point with band energies, 2 runs (6 atoms, 147 k-points): 13 s (bands at 4 k-points) and 29 s (bands at 110 k-points) on 4 vCPUs (AMD EPYC).", "Our DFT code, HSE06 single point with band energies (6 atoms, 72 k-points, bands at 2 k-points): 49 s on 16 vCPUs (AMD EPYC).", "Our DFT code, r²SCAN single point with band energies (6 atoms, 147 k-points, bands at 4 k-points): 10 s on 4 vCPUs (AMD EPYC).", "Our DFT code, r²SCAN DFPT Γ-point phonons, permittivity and Born charges with their ground state (6 atoms, 200 k-points, further k-points of its own for the field's response): 73 s on 16 vCPUs (AMD EPYC).", "pydefect, finite-size charge corrections, 30 runs: 2 to 3 s each on 4 vCPUs, summing to 67 s.", "Its runs, timed or not, include those on the perfect crystal, and the semilocal search for the defect's structures."]}}